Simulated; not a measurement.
{"formula": "SrAu3In3", "space_group": "Pmmn", "property": "phonon-limited electrical resistivity", "method": {"name": "Harmonic phonons and their coupling to the electrons by linear response in r²SCAN, without spin–orbit coupling, and then the Boltzmann equation, whose result our own script scales to the converged plasma energy", "program": "dft", "known_error": "In our tests it gave 0.35 to 1.6 times the measured resistivities of 37 compounds, and typically 0.85 times."}, "notes": ["The mesh of phonons stands for a supercell 12 Å wide. The electrons' smearing of 0.4 eV, with which the phonons were calculated, can hide a weak charge-density wave. For the sums over the Fermi surface, the phonons and their coupling were interpolated onto a much denser mesh.", "The resistivity that is given without an axis is the inverse of the conductivity's mean over directions, the mean free path is a mean too, and the plasma energy a root mean square.", "Spin–orbit coupling is left out, which may matter with Au.", "In our tests on 20 superconductors, λ in r²SCAN was typically 1.5 times the value inferred from experiment."], "caution": "Some of these results are doubtful; see the notes after them.", "values": {"resistivity_300K_microohm_cm": 22, "resistivity_by_axis_300K_microohm_cm": {"a": 18, "b": 23, "c": 28}, "resistivity_rise_300K_percent_per_K": 0.34, "resistivity_77K_microohm_cm": 4.9, "resistivity_of_8nm_wire_along_best_of_three_axes_300K_microohm_cm": 33, "current_weighted_mean_free_path_300K_nm": 8.6, "drude_lifetime_300K_fs": 9.6, "electronic_thermal_conductivity_by_wiedemann_franz_300K_W_per_m_K": 33, "plasma_energy_eV": 4.8, "plasma_energy_by_axis_eV": {"a": 5.3, "b": 4.7, "c": 4.3}, "root_mean_square_fermi_speed_1e6_m_per_s": 0.79, "states_of_both_spins_at_fermi_level_per_eV_per_atom": 0.33, "electron_phonon_coupling_lambda": 0.44, "transport_electron_phonon_coupling": 0.43, "phonon_energy_below_which_half_of_the_transport_coupling_lies_meV": 6.5, "phonon_energy_below_which_half_of_the_resistivity_at_77K_lies_meV": 6.0}, "structure": {"origin_choice": 2, "cell": {"a": 4.571, "b": 7.834, "c": 9.17}, "sites": [["Sr", "2a", 0.25, 0.25, 0.2276], ["Au", "2b", 0.25, 0.75, 0.4515], ["Au", "4e", 0.25, 0.0207, 0.9101], ["In", "2b", 0.25, 0.75, 0.131], ["In", "4e", 0.25, 0.0528, 0.6146]], "relaxed_in": "r²SCAN", "starting_structure": "a calculated one from the Materials Project"}, "ground_state": {"method": "r²SCAN", "program": "dft", "energy_above_hull_meV_per_atom": 0, "magnetic_order": "none"}, "notes_on_the_results": {"notes": ["In μΩ cm, the resistivity is 1207 times the transport coupling, λ_tr, over the square of the plasma energy in eV, times 0.99 for how fully 300 K excites the phonons, and times 0.99 for the rest: the current favours the states that scatter least, and the bands change within kT of the Fermi level. The rise with temperature and the value at 77 K are by Ziman's formula, which at 77 K lay 10 to 80% above the full Boltzmann equation in our tests.", "The wire is a square one along a, the best of three directions at right angles, whose walls scatter every electron diffusely. Wires in other directions may differ: in our two tests on cubic metals, they gave up to 7% more in NiAl, and about twice as much in ReO₃.", "The mean free path isn't scaled to the converged plasma energy, and its convergence with the mesh for the Fermi surface wasn't checked. With an eighth of the points on the mesh for the Fermi surface, the resistivity comes out within 1%, and the wire's differs by under 1%. The full mesh's density of states is within 3% of the converged one. The phonons' own mesh wasn't refined. At q = (0, 0, 0.5), q = (0, 0.5, 0), q = (0, 0.5, 0.5), q = (0.5, 0, 0.5), q = (0.5, 0.5, 0) and q = (0.5, 0.5, 0.5) in the reciprocal axes of the cell that is given, where a distortion would double the primitive cell, the phonons are merely interpolated, so an instability there could be missed."]}, "run_times": {"this_property": ["r²SCAN single point (14 atoms, 45 k-points): 18 s on 4 vCPUs (Intel Xeon).", "r²SCAN single point (14 atoms, 280 k-points): 14 s on 16 vCPUs (Intel Xeon).", "r²SCAN relaxation (14 atoms, 108 k-points, 4 steps): 14 s on 16 vCPUs (Intel Xeon).", "r²SCAN DFPT electron–phonon coupling with its ground state, Boltzmann resistivity and Eliashberg equations (14 atoms, 108 k-points, 4-point q-mesh, 2,048-point fine k- and q-mesh): 3.0 h on 60 vCPUs (Intel Xeon).", "Together these used 183 vCPU-hours."]}}